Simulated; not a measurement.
{"formula": "NaLaScSbO6", "space_group": "Pc", "property": "Mössbauer parameters", "of": {"nucleus": "121Sb"}, "method": {"name": "r²SCAN", "program": "dft", "known_error": "In our tests its isomer shifts missed 16 measured ones by 0.5 mm/s on average, and its quadrupole couplings missed 83 measured ones of various elements, three of them Sb's, by 10% in the median."}, "notes": ["The parameters are for atoms at rest. Velocities are for the γ ray of 37.13 keV. The coupling is eQVzz, for the ground level's tabulated quadrupole moment Q of −543 mb (Stone, IAEA, INDC(NDS)-0833, 2021).", "The isomer shift is against InSb, from the density at the nucleus by a straight line that is fitted to the measured shifts of 16 sites. In our tests that line put InSb itself at +0.47 mm/s, and not at zero. How well it ranks similar crystals hasn't been tested.", "Spin–orbit coupling is left out, which can move the gradients at and beside Sb. In our tests it moved some heavy elements' by next to nothing, and Bi's in Bi₂Se₃ by over half.", "Where the asymmetry is near 1, the signs and Vzz's axis say little.", "The remaining notes are on the crystal's structure and ground state.", "The gap in r²SCAN is typically 20 to 30% too narrow, by our tests."], "values": {"sites": {"Sb": {"isomer_shift_mm_per_s": 8.56, "quadrupole_coupling_mm_per_s": 0.4, "Vzz_1e21_V_per_m2": -0.92, "asymmetry": 0.89, "Vzz_axis": "at 33° to its shortest bond (to O)"}}}, "structure": {"cell": {"a": 5.594, "b": 5.661, "c": 9.722, "beta": 125.08}, "sites": [["Na", "2a", 0, 0.2245, 0], ["La", "2a", 0.4852, 0.2877, 0.4992], ["Sc", "2a", 0.742, 0.2444, 0.2477], ["Sb", "2a", 0.2441, 0.2464, 0.7493], ["O", "2a", 0.0064, 0.4597, 0.7879], ["O", "2a", 0.0861, 0.0352, 0.2911], ["O", "2a", 0.4125, 0.5256, 0.7076], ["O", "2a", 0.4842, 0.0461, 0.7063], ["O", "2a", 0.5624, 0.2697, 0.9919], ["O", "2a", 0.9193, 0.2316, 0.5061]], "relaxed_in": "r²SCAN", "starting_structure": "a calculated one from the Materials Project"}, "ground_state": {"method": "r²SCAN", "program": "dft", "energy_above_hull_meV_per_atom": 3, "magnetic_order": "none"}, "notes_on_the_results": {"notes": ["By Löwdin's projections, Sb's valence shell holds 0.95 s and 1.81 p electrons, of which the p orbital along the axis of Vzz holds 0.61 electrons, and the two across it 0.60 each on average. These counts move charge from anions to cations, so they compare only between sites with like neighbours, and to about 0.03 electron. In our tests an imbalance of under 0.2 electron followed the gradient poorly. In a few test crystals an s electron was worth about −19 mm/s of shift, and a p electron +1."]}, "run_times": {"this_property": ["r²SCAN single point with electric field gradients (20 atoms, 150 k-points): 19 s on 16 vCPUs (Intel Xeon).", "r²SCAN single point (20 atoms, 150 k-points): 32 s on 16 vCPUs (Intel Xeon).", "Together these used 14 vCPU-minutes."]}}